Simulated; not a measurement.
{"formula": "PrYbSe3", "space_group": "Cmcm", "property": "electronic permittivity and Born charges", "method": {"name": "HSE06 perturbation theory, with the ions held, on the structure from r²SCAN+rVV10, in its magnetic order and averaged over that order's domains", "program": "our DFT code", "known_error": "In our tests of HSE06 on 15 magnetic insulators, beside four in which it gave no value or didn't finish, the electronic permittivity was typically 6% from the measured one, and no crystal's mean error was much over 10%, except in two compounds of Eu, whose values were 20 and 51% too high, but no tested crystal had 4f in the core."}, "notes": ["HSE06, or a U, can also open a gap in a crystal that is really a metal, and an insulator's response then doesn't apply to it.", "The structure's stability wasn't tested in HSE06.", "The remaining notes are on the crystal's structure and ground state.", "Pr is calculated as trivalent, with its 4f electrons held in the core, so their moment and levels are left out. Its PAW file is pslibrary's, regenerated with an added f projector that was set by agreement with VASP.", "r²SCAN binds trivalent Yb too weakly, by about 0.6 eV for each Yb atom beyond its usual error, and divalent YbCl₂ by 0.4, in our tests against measurement. It also puts Yb's filled 4f levels too high, which narrows the gap of a compound of divalent Yb or closes it.", "The ground state's values with spin–orbit coupling are our DFT code's without it, plus the changes that VASP finds in r²SCAN, since our DFT code can't add it with our PAW files that hold 4f electrons in the core.", "r²SCAN+rVV10 can give a metal moments that are too large, or that the real one lacks, and can choose the wrong order."], "caution": "Some of these results are doubtful; see the notes after them.", "values": {"electronic_permittivity": null, "refractive_index": null, "principal_refractive_indices": null, "birefringence": null, "reflectance_below_the_gap": null, "electronic_polarisability_Å3_per_formula_unit": null, "electronic_permittivity_tensor": null, "born_charges_e": null}, "structure": {"cell": {"a": 4.052, "b": 13.069, "c": 9.968}, "sites": [["Pr", "4c", 0, 0.2522, 0.25], ["Yb", "4a", 0, 0, 0], ["Se", "4c", 0, 0.9153, 0.25], ["Se", "8f", 0, 0.3553, 0.5643]], "relaxed_in": "r²SCAN+rVV10", "starting_structure": "a measured one from the Crystallography Open Database"}, "ground_state": {"method": "r²SCAN+rVV10", "program": "our DFT code", "energy_above_hull_meV_per_atom": 31, "magnetic_order_without_the_4f_moments_of_Pr": "antiferromagnetic"}, "notes_on_the_results": {"notes": ["The numbers that follow are only as calculated, and are too unsure to count as results. The response to a field didn't converge with the k-points of our usual mesh, and a run on a finer one gave no result.", "Electronic permittivity ε∞, with the ions held: 7.71 along a, 7.25 along b and 7.29 along c, with a mean of 7.42. Well below the gap and above the vibrations, the mean gives a refractive index of 2.724, and the birefringence is 0.084.", "Born charges in e, as means over directions: Pr +3.99 (principal values +3.72, +3.82 and +4.43), Yb +3.85 (principal values +3.22, +4.11 and +4.21), Se1 −2.53 (principal values −2.92, −2.58 and −2.10), Se2 −2.65 (principal values −3.22, −3.04 and −1.70).", "The crystal has no gap in r²SCAN+rVV10, and a separate run found one of 1.10 eV in HSE06. That gap is without spin–orbit coupling, which could narrow or close it.", "Where the gap without exact exchange is narrow or closed, as it is here, HSE06's electronic permittivity can be far off.", "The remaining notes are on the crystal's structure and ground state.", "With an open 4f shell on Yb, the crystal may really have a gap: in our tests r²SCAN left none in NaYbS₂, to which HSE06 gave 2.2 eV."]}, "run_times": {"this_property": ["Our DFT code, HSE06 single point (20 atoms, 20 k-points, spin-polarised): 69 min on 16 vCPUs (AMD EPYC).", "Our DFT code, HSE06 DFPT permittivity and Born charges with their ground state (20 atoms, 20 k-points, spin-polarised): 2.9 h on 32 vCPUs (Intel Xeon).", "Our DFT code, PBEsol+U single point, 4 runs (20 atoms, spin-polarised): from 45 s (12 k-points, light settings) to 3.9 min (20 k-points) on 4 vCPUs (Intel Xeon), summing to 8.2 min.", "Our DFT code, PBEsol+U single point, 2 runs (20 atoms, spin-polarised): 97 s (20 k-points) and 4.0 min (180 k-points) on 16 vCPUs.", "Our DFT code, PBEsol+U single point (20 atoms, 180 k-points, spin-polarised): 9.5 min on 32 vCPUs (Intel Xeon).", "Our DFT code, PBEsol+U search for the lowest filling of the orbitals, 2 runs (20 atoms, 6 k-points, spin-polarised, light settings): 94 s to 9.1 min each on 4 vCPUs (Intel Xeon).", "Our DFT code, PBEsol+U single point with band energies (20 atoms, 180 k-points, bands at 150 k-points, spin-polarised): 8.2 min on 16 vCPUs (Intel Xeon).", "Our DFT code, PBEsol+U single point with band energies (20 atoms, 180 k-points, bands at 150 k-points, spin-polarised): 6.4 min on 32 vCPUs (Intel Xeon).", "Our DFT code, HSE06 DFPT permittivity and Born charges with their ground state, unfinished (20 atoms, 60 k-points, spin-polarised): 11 h on 32 vCPUs (Intel Xeon).", "Together these used 468 vCPU-hours."]}}